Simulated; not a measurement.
{"formula": "Y5Au2Si2", "space_group": "Cmce", "property": "relaxed structure and formation energy", "method": {"name": "r²SCAN", "program": "our DFT code", "known_error": "On alloys and other crystals with few anions or none in our tests, it missed measured formation enthalpies by 0.05 eV per atom and volumes by 1.5% on average. Its competing phases and elements may have used any of our builds. Put on one zero, their energies agreed within 0.13 meV per atom in nine of ten, but about one magnetic run in fifty ended in another state."}, "notes": ["A learned potential took the relaxation's first steps, and DFT finished it. No distortion of lower symmetry was looked for, except any that an order of spins or orbitals brings, so the crystal may be unstable against one.", "The values with spin–orbit coupling rest on a further run, with no atom moved. All the others leave it out. In our tests on six compounds, our DFT code and VASP differed by 0.01 eV per atom on average in the coupling's effect on the formation energy.", "The hull is built from a list of measured and predicted phases of these elements, in the same method. Most of those were relaxed by a learned potential and then loosely by DFT, which in a few left the potential's cell as it was.", "In our tests the cohesive energies of 22 transition metals missed by 0.4 eV per atom on average, and a compound carries its elements' errors in proportion.", "The states at the Fermi level are averaged over about 0.1 eV.", "A label such as Y1 counts that element's sites, in the structure's order.", "The formation energy is relative to hcp Y (ferromagnetic in r²SCAN, unlike the real metal; the moments lower that metal by about 40 meV per Y atom), fcc Au and diamond Si.", "Our list of phases has no other structure of this formula, so none was compared."], "values": {"formation_energy_eV_per_atom": -0.84, "energy_above_hull_meV_per_atom": 34, "cohesive_energy_eV_per_atom": 4.93, "band_gap_eV": 0.0, "states_at_fermi_level_per_eV_per_atom": 0.71, "unenhanced_sommerfeld_coefficient_mJ_per_K2_per_mol_of_atoms": 1.68, "density_g_per_cm3": 6.83, "volume_Å3_per_atom": 24.17, "magnetic_order": "none", "formation_energy_with_spin_orbit_eV_per_atom": -0.857, "band_gap_with_spin_orbit_eV": 0.0, "states_at_fermi_level_with_spin_orbit_per_eV_per_atom": 0.73, "dimensions_of_bonding": 3, "is_polar": false, "nearest_neighbours_Å": {"Si–Si": 2.53, "Y–Au": 2.94, "Y–Si": 2.99}, "neighbours": {"Y1": "4 Si (2 at 2.99 and 2 at 3.00 Å), 2 Au at 3.19 Å and 8 Y (4 at 3.44 and 4 at 3.50 Å)", "Y2": "3 Au (1 at 2.94, 1 at 3.02 and 1 at 3.07 Å), 3 Si (1 at 3.02, 1 at 3.06 and 1 at 3.08 Å) and 4 Y at 3.44 to 3.73 Å", "Au": "7 Y at 2.94 to 3.19 Å", "Si": "1 Si at 2.53 Å and 8 Y at 2.99 to 3.08 Å"}, "shortest_distances_of_other_pairs_Å": {"Au–Au": 3.98}, "lowest_mixture_of_other_formulas": [{"formula": "YAu", "space_group": "Cmcm", "share_of_atoms": 0.444, "formation_energy_eV_per_atom": -0.957, "structure_is_from": "the Materials Project"}, {"formula": "Y5Si3", "space_group": "P6_3/mcm", "share_of_atoms": 0.444, "formation_energy_eV_per_atom": -0.784, "structure_is_from": "the Materials Project"}, {"formula": "YSi", "space_group": "Cmcm", "share_of_atoms": 0.111, "formation_energy_eV_per_atom": -0.9, "structure_is_from": "the Materials Project"}], "energy_above_that_mixture_meV_per_atom": 34}, "structure": {"cell": {"a": 15.439, "b": 7.502, "c": 7.511}, "sites": [["Y", "4a", 0, 0, 0], ["Y", "16g", 0.1354, 0.1789, 0.3287], ["Au", "8d", 0.2066, 0, 0], ["Si", "8f", 0, 0.1186, 0.6201]], "relaxed_in": "r²SCAN", "before_relaxation": {"source": "a calculated one from the Alexandria database", "space_group": "Cmce", "cell": {"a": 15.499, "b": 7.519, "c": 7.513}, "sites": [["Y", "4a", 0, 0, 0], ["Y", "16g", 0.1338, 0.1785, 0.3276], ["Au", "8d", 0.2082, 0, 0], ["Si", "8f", 0, 0.1189, 0.6206]]}}, "notes_on_the_results": {"notes": ["The relaxed crystal is itself among the listed phases, one from Alexandria.", "No lower state came from starting with parallel spins. The first, coarse run had moments, which died in the relaxation."]}, "run_times": {"relaxation_and_ground_state": ["The learned potential PET-MAD, first guess at the structure, which DFT may not use (18 atoms): 11 s on 4 vCPUs (AMD EPYC).", "Our DFT code, r²SCAN single point, 5 runs (18 atoms): from 13 s (90 k-points, light settings) to 2.0 min (200 k-points) on 4 vCPUs, summing to 5.2 min.", "Our DFT code, r²SCAN relaxation, 2 runs (18 atoms, 90 k-points, spin-polarised, 5 steps): 5 to 6 s each on one H100 GPU.", "Our DFT code, r²SCAN single point with band energies (18 atoms, 120 k-points, bands at 122 k-points): 1.8 min on 4 vCPUs (Intel Xeon Platinum 8375C).", "Our DFT code, r²SCAN single point with density of states (18 atoms, 48 k-points, 384-point k-mesh for the density of states): 52 s on 4 vCPUs (Intel Xeon 6975P-C).", "Our DFT code, r²SCAN+SOC single point with density of states (18 atoms, 48 k-points, 384-point k-mesh for the density of states): 46 s on 16 vCPUs (Intel Xeon).", "Together these used 44 vCPU-minutes and 11 s of an H100."]}}